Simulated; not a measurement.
{"series": "Ions by the loss of dmp from MCl2(dmp), in the gas", "what_changes": "the central atom, M", "about": "These values are gathered from the members' own records, and the series may have further members that aren't given here. A pair of members is compared in the methods that have both. The methods disagree on it if two put it in opposite orders, each by more than any stated margin, and it's otherwise too close to tell if one is within that margin. Signs are counted likewise. A percentage is null where the mean size is within the margin. Agreement between methods doesn't show that they're right.", "quantities": [{"quantity": "the threshold at 0 K of dissociative attachment, with the electron on what is lost, in eV", "methods_and_checks": ["A threshold is the least energy that an electron has to bring for the parts at rest, with no barrier or resonance calculated, and a negative one means that the step gives out energy. Single points in PySCF, in a triple-zeta basis with diffuse functions (quadruple zeta for CCSD(T)), on ωB97X-D3(BJ) structures, with a shared spin–orbit shift and, unless the value is vertical, zero-point energy. A member may never have been made. Each ion has the lowest form that any start reached. Other isomers weren't searched for, and may lie lower. Thresholds of attachment aren't checked against measurements."], "members": [{"member": "e⁻ + BCl2(dmp) → BCl2 + dmp⁻", "ωB97M-V": 5.47, "PBE0-D3(BJ)": 5.36, "r²SCAN-D4": 5.06, "B2GP-PLYP-D3(BJ)": 5.4, "CCSD(T)": 5.42}, {"member": "e⁻ + AlCl2(dmp) → AlCl2 + dmp⁻", "ωB97M-V": 4.82, "PBE0-D3(BJ)": 4.71, "r²SCAN-D4": 4.57, "B2GP-PLYP-D3(BJ)": 4.82, "CCSD(T)": 4.78}, {"member": "e⁻ + GaCl2(dmp) → GaCl2 + dmp⁻", "ωB97M-V": 4.14, "PBE0-D3(BJ)": 4.14, "r²SCAN-D4": 4.03, "B2GP-PLYP-D3(BJ)": 4.32}, {"member": "e⁻ + InCl2(dmp) → InCl2 + dmp⁻", "ωB97M-V": 3.55, "PBE0-D3(BJ)": 3.5, "r²SCAN-D4": 3.37, "B2GP-PLYP-D3(BJ)": 3.67}], "agreement": {"margin": 0.05, "all methods": {"on_each_member's_sign": {"agree": 4, "disagree": 0}, "on_each_pair's_order": {"agree": 6, "disagree": 0}}, "PBE0-D3(BJ) against ωB97M-V": {"on_each_member's_sign": {"agree": 4, "disagree": 0}, "on_each_pair's_order": {"agree": 6, "disagree": 0}, "mean_difference": -0.0675, "mean_absolute_difference_as_percent_of_the_mean_size": 1.5, "mean_absolute_difference_in_changes_between_members_as_percent_of_their_mean_size": 6.1}, "r²SCAN-D4 against ωB97M-V": {"on_each_member's_sign": {"agree": 4, "disagree": 0}, "on_each_pair's_order": {"agree": 6, "disagree": 0}, "mean_difference": -0.237, "mean_absolute_difference_as_percent_of_the_mean_size": 5.3, "mean_absolute_difference_in_changes_between_members_as_percent_of_their_mean_size": 15.1}, "B2GP-PLYP-D3(BJ) against ωB97M-V": {"on_each_member's_sign": {"agree": 4, "disagree": 0}, "on_each_pair's_order": {"agree": 6, "disagree": 0}, "mean_difference": 0.0575, "mean_absolute_difference_as_percent_of_the_mean_size": 2.1, "mean_absolute_difference_in_changes_between_members_as_percent_of_their_mean_size": 13.5}, "CCSD(T) against ωB97M-V": {"on_each_member's_sign": {"agree": 2, "disagree": 0}, "on_each_pair's_order": {"agree": 1, "disagree": 0}, "mean_difference": -0.045, "mean_absolute_difference_as_percent_of_the_mean_size": 0.9, "mean_absolute_difference_in_changes_between_members_as_percent_of_their_mean_size": 1.5}}}, {"quantity": "the threshold at 0 K of dissociative ionisation, in eV", "methods_and_checks": ["A threshold is the least energy that an electron has to bring for the parts at rest, with no barrier or resonance calculated, and a negative one means that the step gives out energy. Single points in PySCF, in a triple-zeta basis with diffuse functions (quadruple zeta for CCSD(T)), on ωB97X-D3(BJ) structures, with a shared spin–orbit shift and, unless the value is vertical, zero-point energy. A member may never have been made. Each ion has the lowest form that any start reached. Other isomers weren't searched for, and may lie lower. The check that follows covers only the members that are marked as within it. On 16 measured thresholds of dissociative ionisation (of halomethanes, three hydrides and three carbonyls), ωB97M-V is off by a mean of 0.25 eV (2.1%), which passes the limit of 3% that was set beforehand, as do its trends."], "members": [{"member": "e⁻ + BCl2(dmp) → BCl2⁺ + dmp + 2 e⁻", "ωB97M-V": 12.71, "PBE0-D3(BJ)": 12.68, "r²SCAN-D4": 12.41, "B2GP-PLYP-D3(BJ)": 12.65, "CCSD(T)": 12.83}, {"member": "e⁻ + AlCl2(dmp) → AlCl2⁺ + dmp + 2 e⁻", "ωB97M-V": 12.59, "PBE0-D3(BJ)": 12.53, "r²SCAN-D4": 12.4, "B2GP-PLYP-D3(BJ)": 12.57, "CCSD(T)": 12.67}, {"member": "e⁻ + GaCl2(dmp) → GaCl2⁺ + dmp + 2 e⁻", "ωB97M-V": 12.3, "PBE0-D3(BJ)": 12.2, "r²SCAN-D4": 12.17, "B2GP-PLYP-D3(BJ)": 12.37}, {"member": "e⁻ + InCl2(dmp) → InCl2⁺ + dmp + 2 e⁻", "ωB97M-V": 11.68, "PBE0-D3(BJ)": 11.53, "r²SCAN-D4": 11.48, "B2GP-PLYP-D3(BJ)": 11.74}], "agreement": {"margin": 0.05, "all methods": {"on_each_member's_sign": {"agree": 4, "disagree": 0}, "on_each_pair's_order": {"agree": 5, "disagree": 0, "too_close_to_tell": 1}}, "PBE0-D3(BJ) against ωB97M-V": {"on_each_member's_sign": {"agree": 4, "disagree": 0}, "on_each_pair's_order": {"agree": 6, "disagree": 0}, "mean_difference": -0.085, "mean_absolute_difference_as_percent_of_the_mean_size": 0.7, "mean_absolute_difference_in_changes_between_members_as_percent_of_their_mean_size": 11.8}, "r²SCAN-D4 against ωB97M-V": {"on_each_member's_sign": {"agree": 4, "disagree": 0}, "on_each_pair's_order": {"agree": 5, "disagree": 0, "too_close_to_tell": 1}, "mean_difference": -0.205, "mean_absolute_difference_as_percent_of_the_mean_size": 1.7, "mean_absolute_difference_in_changes_between_members_as_percent_of_their_mean_size": 15.4}, "B2GP-PLYP-D3(BJ) against ωB97M-V": {"on_each_member's_sign": {"agree": 4, "disagree": 0}, "on_each_pair's_order": {"agree": 6, "disagree": 0}, "mean_difference": 0.0125, "mean_absolute_difference_as_percent_of_the_mean_size": 0.4, "mean_absolute_difference_in_changes_between_members_as_percent_of_their_mean_size": 13.9}, "CCSD(T) against ωB97M-V": {"on_each_member's_sign": {"agree": 2, "disagree": 0}, "on_each_pair's_order": {"agree": 1, "disagree": 0}, "mean_difference": 0.1, "mean_absolute_difference_as_percent_of_the_mean_size": 0.8, "mean_absolute_difference_in_changes_between_members_as_percent_of_their_mean_size": 33.3}}}, {"quantity": "the threshold at 0 K of dissociative attachment, with the electron on what remains, in eV", "methods_and_checks": ["A threshold is the least energy that an electron has to bring for the parts at rest, with no barrier or resonance calculated, and a negative one means that the step gives out energy. Single points in PySCF, in a triple-zeta basis with diffuse functions (quadruple zeta for CCSD(T)), on ωB97X-D3(BJ) structures, with a shared spin–orbit shift and, unless the value is vertical, zero-point energy. A member may never have been made. Each ion has the lowest form that any start reached. Other isomers weren't searched for, and may lie lower. Thresholds of attachment aren't checked against measurements."], "members": [{"member": "e⁻ + BCl2(dmp) → BCl2⁻ + dmp", "ωB97M-V": 4.07, "PBE0-D3(BJ)": 4.08, "r²SCAN-D4": 3.85, "B2GP-PLYP-D3(BJ)": 4.12, "CCSD(T)": 4.06}, {"member": "e⁻ + AlCl2(dmp) → AlCl2⁻ + dmp", "ωB97M-V": 2.43, "PBE0-D3(BJ)": 2.37, "r²SCAN-D4": 2.35, "B2GP-PLYP-D3(BJ)": 2.51, "CCSD(T)": 2.5}, {"member": "e⁻ + GaCl2(dmp) → GaCl2⁻ + dmp", "ωB97M-V": 1.07, "PBE0-D3(BJ)": 1.05, "r²SCAN-D4": 0.96, "B2GP-PLYP-D3(BJ)": 1.23}, {"member": "e⁻ + InCl2(dmp) → InCl2⁻ + dmp", "ωB97M-V": 0.28, "PBE0-D3(BJ)": 0.18, "r²SCAN-D4": 0.04, "B2GP-PLYP-D3(BJ)": 0.27}], "agreement": {"margin": 0.05, "all methods": {"on_each_member's_sign": {"agree": 3, "disagree": 0, "too_close_to_tell": 1}, "on_each_pair's_order": {"agree": 6, "disagree": 0}}, "PBE0-D3(BJ) against ωB97M-V": {"on_each_member's_sign": {"agree": 4, "disagree": 0}, "on_each_pair's_order": {"agree": 6, "disagree": 0}, "mean_difference": -0.0425, "mean_absolute_difference_as_percent_of_the_mean_size": 2.4, "mean_absolute_difference_in_changes_between_members_as_percent_of_their_mean_size": 2.9}, "r²SCAN-D4 against ωB97M-V": {"on_each_member's_sign": {"agree": 3, "disagree": 0, "too_close_to_tell": 1}, "on_each_pair's_order": {"agree": 6, "disagree": 0}, "mean_difference": -0.163, "mean_absolute_difference_as_percent_of_the_mean_size": 8.3, "mean_absolute_difference_in_changes_between_members_as_percent_of_their_mean_size": 4.6}, "B2GP-PLYP-D3(BJ) against ωB97M-V": {"on_each_member's_sign": {"agree": 4, "disagree": 0}, "on_each_pair's_order": {"agree": 6, "disagree": 0}, "mean_difference": 0.07, "mean_absolute_difference_as_percent_of_the_mean_size": 3.8, "mean_absolute_difference_in_changes_between_members_as_percent_of_their_mean_size": 4.2}, "CCSD(T) against ωB97M-V": {"on_each_member's_sign": {"agree": 2, "disagree": 0}, "on_each_pair's_order": {"agree": 1, "disagree": 0}, "mean_difference": 0.03, "mean_absolute_difference_as_percent_of_the_mean_size": 1.2, "mean_absolute_difference_in_changes_between_members_as_percent_of_their_mean_size": 4.9}}}]}